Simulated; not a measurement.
{"formula": "CuPdTeO6", "space_group": "C2/c", "property": "effective masses", "method": {"name": "r²SCAN without spin–orbit coupling or phonons, as the bare bands' conductivity masses, averaged over each edge's carriers at 300 K", "program": "The DFT code and BoltzTraP2 26.3.1", "known_error": "We have no test on magnets or on bands as narrow as its holes', whose masses depend strongly on the functional, and whose real carriers often hop as small polarons."}, "notes": ["A carrier's mass is the harmonic mean over directions.", "The distance to the next band is the least at one k-point, among the states within 0.1 eV of the edge.", "The moments are held in their order, which a real crystal may have lost at 300 K. Another order, even of nearly the same energy, can halve or double a heavy mass.", "Coordinates of k are in the reciprocal axes of the conventional cell.", "The remaining notes are on the crystal's structure and ground state.", "r²SCAN binds monovalent Cu in oxides too weakly against divalent Cu and the metal, by about 0.1 eV for each Cu atom in our test against measurement. So it makes Cu₂O unstable against CuO and Cu, though the real one is stable.", "r²SCAN can choose the wrong magnetic order, or give one to a crystal that really has none."], "caution": "Some of these results are doubtful; see the notes after them.", "structure": {"cell": {"a": 5.23, "b": 8.584, "c": 9, "beta": 96.23}, "sites": [["Cu", "4a", 0, 0, 0], ["Pd", "4e", 0, 0.3267, 0.25], ["Te", "4e", 0, 0.6629, 0.25], ["O", "8f", 0.1288, 0.4984, 0.134], ["O", "8f", 0.1544, 0.1794, 0.6318], ["O", "8f", 0.1683, 0.1677, 0.1272]], "relaxed_in": "r²SCAN", "starting_structure": "a calculated one from the Alexandria database"}, "values": {"electron_mass_mₑ": 2.9, "electron_masses_by_direction_mₑ": {"along b": 2.0, "at 3° from a": 2.5, "at 3° from the normal to the ab plane": 7.7}, "electron_density_of_states_mass_mₑ": 3.1, "effective_density_of_conduction_states_at_300_K_per_cm3": 1.3e+20, "conduction_bottom_at": "zone-boundary point k = (0.5, 0.5, −0.5)", "distance_to_the_next_conduction_band_of_its_spin_eV": 1.0, "hole_mass_mₑ": 3.5, "hole_masses_by_direction_mₑ": {"at 3° from the normal to the ab plane": 2.7, "along b": 3.1, "at 3° from a": 5.8}, "hole_density_of_states_mass_mₑ": 7.2, "effective_density_of_valence_states_at_300_K_per_cm3": 4.9e+20, "valence_top_at": "near k = (0.21, 0.85, 0.4)", "distance_to_the_next_valence_band_of_its_spin_eV": 0.0}, "ground_state": {"method": "r²SCAN", "program": "dft", "energy_above_hull_meV_per_atom": 12, "magnetic_order": "antiferromagnetic", "kind_of_order_is_decided_in_this_method": false}, "notes_on_the_results": {"notes": ["The valence band comes within 0.02 eV of its top at a point near k = (0.21, 0.85, 0.4) too.", "The gap of these bands, 0.70 eV, is well under HSE06's, 2.66, but HSE06 can overstate the gaps of such compounds, so either may be the nearer.", "The remaining notes are on the crystal's structure and ground state.", "The crystal's relaxation began in space group P-31c with 18 atoms in the primitive cell, and didn't keep that symmetry.", "Against the structure on which the magnetic orders were first compared, the lowest one's relaxation strains the crystal by up to 7.6% and shifts atoms by up to 0.14 Å.", "Without a U, the gap in r²SCAN of a compound with moments on an open d shell can be several times too narrow."]}, "run_times": {"this_property": ["r²SCAN single point with band energies, 6 runs (18 atoms, 196 k-points, spin-polarised): from 27 s (bands at 1 k-point) to 73 s (bands at 320 k-points) on 16 vCPUs (AMD EPYC), summing to 5.1 min.", "BoltzTraP2, band interpolation and Boltzmann transport (18 atoms, 10 bands, 674 irreducible k-points): 12 s on 4 vCPUs (Intel Xeon).", "Together these used 82 vCPU-minutes."]}}